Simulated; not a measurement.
{"material": "amorphous Mg₀.₉Sr₀.₁O₀.₇₃N₀.₁₈ on GaN", "family": "amorphous insulators on GaN and silicon carbide", "design": {"channel": "GaN", "host": "Mg", "guest": "Sr", "share": 0.1, "nitrogen": 0.2}, "what": "one periodic stack of amorphous Mg₀.₉Sr₀.₁O₀.₇₃N₀.₁₈ and GaN(0001), with two interfaces", "formula": "Ga120Mg63Sr7H18N134O58", "method": "Quenched from the melt with the learned potential PET-MAD, and partly relaxed in r²SCAN with the channel's inner planes held. The barriers use this stack's line-up, HSE06 edges for the channel, and dielectric-dependent PBE0 edges for the vibrating glass. The channel is two mirrored halves, whose backs are capped with hydrogen and face each other across a gap.", "check_against_measurements": {"summary": "Barriers for holes were compared with 18 photoemission values from three groups, mostly of simple oxides on GaN. A change of insulator within one group's values was 0.63 eV off, against 1.03 eV for predicting no change, but among the metal oxides alone it was hardly better than predicting no change. Barriers for electrons failed the same check (1.6 eV off, no better than no change), and oxynitrides, the interface's own dipole and the other properties are unchecked.", "properties": {"barrier for holes": {"bar": "missed, with an error in a change of 0.63 eV, where 0.5 was allowed and predicting no change gives 1.03", "least_change_taken_as_resolved": "0.65 eV"}}, "failed": {"barrier for electrons": "an error in a change of 1.63 eV, against a bar of 0.50 and 1.60 for predicting no change"}}, "known_limit": "Against 12 measured cases on GaN and SiC, ten of this method's conduction edges were within about 0.8 eV, as often high as low. MgO's was about 3 eV too low, and that of an oxide of Al and Ti 1.5 eV too high. So a change in the barrier for electrons between insulators was no better than predicting none.", "caveats": ["By our own rule, a cell is partly crystallised if its cations' strongest Bragg peak is over half a perfect crystal's. Glassy ones have 0.15 to 0.4 of it, and some lie between.", "The hybrid's gaps of these glasses can miss those of real films by about 2 eV either way. Silica's is 9.9 eV against a measured 8.9 (Afanas'ev and Stesmans, 2000), and MgO's barriers on GaN are 2.3 eV for holes and 0.1 for electrons, against a measured 1.2 and 2.8 (Supardan and colleagues, 2019)."], "why_null": "On GaN, this method put the conduction edge about 3 eV too low for MgO, and 1.5 eV too high for an oxide of Al and Ti, so it gives no barrier for electrons for insulators like those.", "against_photoemission": "This very pair wasn't compared. In the check's MgO on GaN, the insulator's conduction edge over the channel's valence edge is 2.91 eV below one group's measured value, and the barrier for holes is 1.12 eV above one group's measured value. Nitrogen moves the valence edge, and this design may miss by another amount.", "quench_ps": 13.8, "partly_crystallised": false, "strongest_bragg_peak_of_the_cations": 0.141, "barriers_ev": {"electrons": null, "holes": -0.445}, "r2scan_gap_at_one_k_point_ev": 0.752, "largest_force_left_ev_angstrom": 0.132, "structure_from_learned_potential": {"lattice_angstrom": [[9.567, 5.524, 0.0], [-9.567, 5.524, 0.0], [0.0, 0.0, 48.107]], "sites_fractional": [["Ga", 0.9884, 0.4891, 0.5818], ["Ga", 0.1626, 0.8344, 0.5861], ["Ga", 0.9885, 0.9893, 0.5812], ["Ga", 0.162, 0.3223, 0.5823], ["Ga", 0.3296, 0.6633, 0.5738], ["Ga", 0.3308, 0.163, 0.5829], ["Ga", 0.502, 0.5039, 0.5817], ["Ga", 0.6638, 0.832, 0.5837], ["Ga", 0.5037, 0.003, 0.5903], ["Ga", 0.6587, 0.3316, 0.5832], ["Ga", 0.8313, 0.6621, 0.5813], ["Ga", 0.832, 0.1646, 0.585], ["N", 0.16, 0.6628, 0.571], ["N", 0.334, 0.9955, 0.572], ["N", 0.1606, 0.1575, 0.5691], ["N", 0.3285, 0.494, 0.5695], ["N", 0.4971, 0.8324, 0.5705], ["N", 0.4942, 0.3332, 0.5693], ["N", 0.6668, 0.6688, 0.569], ["N", 0.8257, 0.9983, 0.5694], ["N", 0.6648, 0.1654, 0.5714], ["N", 0.8267, 0.4943, 0.5684], ["N", 0.9992, 0.8278, 0.569], ["N", 0.9992, 0.3282, 0.5697], ["Ga", 0.1631, 0.6669, 0.5287], ["Ga", 0.3343, 0.9989, 0.5308], ["Ga", 0.1663, 0.165, 0.5289], ["Ga", 0.3328, 0.4968, 0.5279], ["Ga", 0.503, 0.8373, 0.5291], ["Ga", 0.4996, 0.3327, 0.529], ["Ga", 0.6672, 0.6677, 0.5288], ["Ga", 0.8325, 0.0006, 0.5292], ["Ga", 0.6662, 0.1661, 0.5306], ["Ga", 0.8316, 0.4988, 0.5286], ["Ga", 0.0006, 0.8329, 0.5289], ["Ga", 0.9992, 0.3317, 0.5292], ["N", 0.0, 0.5, 0.5159], ["N", 0.1667, 0.8333, 0.5159], ["N", 0.0, 0.0, 0.5159], ["N", 0.1667, 0.3333, 0.5159], ["N", 0.3333, 0.6667, 0.5159], ["N", 0.3333, 0.1667, 0.5159], ["N", 0.5, 0.5, 0.5159], ["N", 0.6667, 0.8333, 0.5159], ["N", 0.5, 0.0, 0.5159], ["N", 0.6667, 0.3333, 0.5159], ["N", 0.8333, 0.6667, 0.5159], ["N", 0.8333, 0.1667, 0.5159], ["Ga", 0.0, 0.5, 0.4753], ["Ga", 0.1667, 0.8333, 0.4753], ["Ga", 0.0, 0.0, 0.4753], ["Ga", 0.1667, 0.3333, 0.4753], ["Ga", 0.3333, 0.6667, 0.4753], ["Ga", 0.3333, 0.1667, 0.4753], ["Ga", 0.5, 0.5, 0.4753], ["Ga", 0.6667, 0.8333, 0.4753], ["Ga", 0.5, 0.0, 0.4753], ["Ga", 0.6667, 0.3333, 0.4753], ["Ga", 0.8333, 0.6667, 0.4753], ["Ga", 0.8333, 0.1667, 0.4753], ["N", 0.1667, 0.6667, 0.4619], ["N", 0.3333, 1.0, 0.4619], ["N", 0.1667, 0.1667, 0.4619], ["N", 0.3333, 0.5, 0.4619], ["N", 0.5, 0.8333, 0.4619], ["N", 0.5, 0.3333, 0.4619], ["N", 0.6667, 0.6667, 0.4619], ["N", 0.8333, 1.0, 0.4619], ["N", 0.6667, 0.1667, 0.4619], ["N", 0.8333, 0.5, 0.4619], ["N", 0.0, 0.8333, 0.4619], ["N", 1.0, 0.3333, 0.4619], ["Ga", 0.1667, 0.6667, 0.4213], ["Ga", 0.3333, 1.0, 0.4213], ["Ga", 0.1667, 0.1667, 0.4213], ["Ga", 0.3333, 0.5, 0.4213], ["Ga", 0.5, 0.8333, 0.4213], ["Ga", 0.5, 0.3333, 0.4213], ["Ga", 0.6667, 0.6667, 0.4213], ["Ga", 0.8333, 1.0, 0.4213], ["Ga", 0.6667, 0.1667, 0.4213], ["Ga", 0.8333, 0.5, 0.4213], ["Ga", 0.0, 0.8333, 0.4213], ["Ga", 1.0, 0.3333, 0.4213], ["N", 0.0, 0.5, 0.408], ["N", 0.1667, 0.8333, 0.408], ["N", 0.0, 0.0, 0.408], ["N", 0.1667, 0.3333, 0.408], ["N", 0.3333, 0.6667, 0.408], ["N", 0.3333, 0.1667, 0.408], ["N", 0.5, 0.5, 0.408], ["N", 0.6667, 0.8333, 0.408], ["N", 0.5, 0.0, 0.408], ["N", 0.6667, 0.3333, 0.408], ["N", 0.8333, 0.6667, 0.408], ["N", 0.8333, 0.1667, 0.408], ["Ga", 0.0, 0.5, 0.3673], ["Ga", 0.1667, 0.8333, 0.3673], ["Ga", 0.0, 0.0, 0.3673], ["Ga", 0.1667, 0.3333, 0.3673], ["Ga", 0.3333, 0.6667, 0.3673], ["Ga", 0.3333, 0.1667, 0.3673], ["Ga", 0.5, 0.5, 0.3673], ["Ga", 0.6667, 0.8333, 0.3673], ["Ga", 0.5, 0.0, 0.3673], ["Ga", 0.6667, 0.3333, 0.3673], ["Ga", 0.8333, 0.6667, 0.3673], ["Ga", 0.8333, 0.1667, 0.3673], ["N", 0.1667, 0.6667, 0.354], ["N", 0.3333, 1.0, 0.354], ["N", 0.1667, 0.1667, 0.354], ["N", 0.3333, 0.5, 0.354], ["N", 0.5, 0.8333, 0.354], ["N", 0.5, 0.3333, 0.354], ["N", 0.6667, 0.6667, 0.354], ["N", 0.8333, 1.0, 0.354], ["N", 0.6667, 0.1667, 0.354], ["N", 0.8333, 0.5, 0.354], ["N", 0.0, 0.8333, 0.354], ["N", 1.0, 0.3333, 0.354], ["H", 0.3333, 1.0, 0.3328], ["H", 0.1667, 0.1667, 0.3328], ["H", 0.3333, 0.5, 0.3328], ["H", 0.5, 0.8333, 0.3328], ["H", 0.6667, 0.6667, 0.3328], ["H", 0.6667, 0.1667, 0.3328], ["H", 0.8333, 0.5, 0.3328], ["H", 0.0, 0.8333, 0.3328], ["H", 1.0, 0.3333, 0.3328], ["Ga", 0.0058, 0.5045, 0.0068], ["Ga", 0.1699, 0.8518, 0.0014], ["Ga", 0.0181, 0.0016, 0.0021], ["Ga", 0.1775, 0.3326, 0.9967], ["Ga", 0.3325, 0.6627, 0.9955], ["Ga", 0.3201, 0.1514, 0.0034], ["Ga", 0.5047, 0.5049, 0.998], ["Ga", 0.6712, 0.8371, 0.0008], ["Ga", 0.506, 0.9961, 0.0007], ["Ga", 0.6669, 0.3298, 0.9988], ["Ga", 0.8374, 0.6683, 0.9958], ["Ga", 0.8438, 0.1738, 0.0009], ["N", 0.1707, 0.677, 0.0117], ["N", 0.3441, 0.0004, 0.0154], ["N", 0.1692, 0.1728, 0.0164], ["N", 0.3376, 0.5012, 0.0122], ["N", 0.4988, 0.8274, 0.0134], ["N", 0.4969, 0.3289, 0.0106], ["N", 0.6724, 0.6671, 0.0123], ["N", 0.8451, 0.005, 0.0126], ["N", 0.6719, 0.1679, 0.0132], ["N", 0.8329, 0.4986, 0.0118], ["N", 0.9935, 0.8245, 0.0151], ["N", 0.0127, 0.3403, 0.0134], ["Ga", 0.1704, 0.6703, 0.054], ["Ga", 0.3352, 0.9999, 0.0553], ["Ga", 0.1665, 0.1682, 0.0556], ["Ga", 0.3338, 0.5002, 0.0527], ["Ga", 0.4992, 0.8316, 0.0536], ["Ga", 0.4995, 0.3336, 0.0532], ["Ga", 0.6677, 0.6666, 0.0531], ["Ga", 0.8349, 0.0002, 0.0537], ["Ga", 0.6669, 0.1667, 0.0539], ["Ga", 0.8317, 0.5007, 0.054], ["Ga", 0.9981, 0.8312, 0.0547], ["Ga", 0.0024, 0.3325, 0.0545], ["N", 0.0, 0.5, 0.0673], ["N", 0.1667, 0.8333, 0.0673], ["N", 0.0, 0.0, 0.0673], ["N", 0.1667, 0.3333, 0.0673], ["N", 0.3333, 0.6667, 0.0673], ["N", 0.3333, 0.1667, 0.0673], ["N", 0.5, 0.5, 0.0673], ["N", 0.6667, 0.8333, 0.0673], ["N", 0.5, 0.0, 0.0673], ["N", 0.6667, 0.3333, 0.0673], ["N", 0.8333, 0.6667, 0.0673], ["N", 0.8333, 0.1667, 0.0673], ["Ga", 0.0, 0.5, 0.108], ["Ga", 0.1667, 0.8333, 0.108], ["Ga", 0.0, 0.0, 0.108], ["Ga", 0.1667, 0.3333, 0.108], ["Ga", 0.3333, 0.6667, 0.108], ["Ga", 0.3333, 0.1667, 0.108], ["Ga", 0.5, 0.5, 0.108], ["Ga", 0.6667, 0.8333, 0.108], ["Ga", 0.5, 0.0, 0.108], ["Ga", 0.6667, 0.3333, 0.108], ["Ga", 0.8333, 0.6667, 0.108], ["Ga", 0.8333, 0.1667, 0.108], ["N", 0.1667, 0.6667, 0.1213], ["N", 0.3333, 1.0, 0.1213], ["N", 0.1667, 0.1667, 0.1213], ["N", 0.3333, 0.5, 0.1213], ["N", 0.5, 0.8333, 0.1213], ["N", 0.5, 0.3333, 0.1213], ["N", 0.6667, 0.6667, 0.1213], ["N", 0.8333, 1.0, 0.1213], ["N", 0.6667, 0.1667, 0.1213], ["N", 0.8333, 0.5, 0.1213], ["N", 0.0, 0.8333, 0.1213], ["N", 1.0, 0.3333, 0.1213], ["Ga", 0.1667, 0.6667, 0.162], ["Ga", 0.3333, 1.0, 0.162], ["Ga", 0.1667, 0.1667, 0.162], ["Ga", 0.3333, 0.5, 0.162], ["Ga", 0.5, 0.8333, 0.162], ["Ga", 0.5, 0.3333, 0.162], ["Ga", 0.6667, 0.6667, 0.162], ["Ga", 0.8333, 1.0, 0.162], ["Ga", 0.6667, 0.1667, 0.162], ["Ga", 0.8333, 0.5, 0.162], ["Ga", 0.0, 0.8333, 0.162], ["Ga", 1.0, 0.3333, 0.162], ["N", 0.0, 0.5, 0.1753], ["N", 0.1667, 0.8333, 0.1753], ["N", 0.0, 0.0, 0.1753], ["N", 0.1667, 0.3333, 0.1753], ["N", 0.3333, 0.6667, 0.1753], ["N", 0.3333, 0.1667, 0.1753], ["N", 0.5, 0.5, 0.1753], ["N", 0.6667, 0.8333, 0.1753], ["N", 0.5, 0.0, 0.1753], ["N", 0.6667, 0.3333, 0.1753], ["N", 0.8333, 0.6667, 0.1753], ["N", 0.8333, 0.1667, 0.1753], ["Ga", 0.0, 0.5, 0.2159], ["Ga", 0.1667, 0.8333, 0.2159], ["Ga", 0.0, 0.0, 0.2159], ["Ga", 0.1667, 0.3333, 0.2159], ["Ga", 0.3333, 0.6667, 0.2159], ["Ga", 0.3333, 0.1667, 0.2159], ["Ga", 0.5, 0.5, 0.2159], ["Ga", 0.6667, 0.8333, 0.2159], ["Ga", 0.5, 0.0, 0.2159], ["Ga", 0.6667, 0.3333, 0.2159], ["Ga", 0.8333, 0.6667, 0.2159], ["Ga", 0.8333, 0.1667, 0.2159], ["N", 0.1667, 0.6667, 0.2293], ["N", 0.3333, 1.0, 0.2293], ["N", 0.1667, 0.1667, 0.2293], ["N", 0.3333, 0.5, 0.2293], ["N", 0.5, 0.8333, 0.2293], ["N", 0.5, 0.3333, 0.2293], ["N", 0.6667, 0.6667, 0.2293], ["N", 0.8333, 1.0, 0.2293], ["N", 0.6667, 0.1667, 0.2293], ["N", 0.8333, 0.5, 0.2293], ["N", 0.0, 0.8333, 0.2293], ["N", 1.0, 0.3333, 0.2293], ["H", 0.3333, 1.0, 0.2505], ["H", 0.1667, 0.1667, 0.2505], ["H", 0.3333, 0.5, 0.2505], ["H", 0.5, 0.8333, 0.2505], ["H", 0.6667, 0.6667, 0.2505], ["H", 0.6667, 0.1667, 0.2505], ["H", 0.8333, 0.5, 0.2505], ["H", 0.0, 0.8333, 0.2505], ["H", 1.0, 0.3333, 0.2505], ["Mg", 0.9416, 0.4003, 0.8787], ["Mg", 0.9392, 0.169, 0.7802], ["O", 0.047, 0.8781, 0.9083], ["O", 0.8437, 0.9946, 0.7586], ["Mg", 0.2777, 0.4953, 0.8663], ["Mg", 0.821, 0.8065, 0.6374], ["O", 0.6948, 0.6571, 0.6654], ["O", 0.7601, 0.9478, 0.6808], ["Sr", 0.7998, 0.1434, 0.7152], ["Mg", 0.9713, 0.4394, 0.7579], ["O", 0.6892, 0.6303, 0.9056], ["Mg", 0.3842, 0.297, 0.8944], ["O", 0.5026, 0.5238, 0.6201], ["O", 0.9639, 0.6554, 0.6756], ["O", 0.1285, 0.5064, 0.6629], ["O", 0.425, 0.3557, 0.6703], ["Mg", 0.5307, 0.1535, 0.9419], ["Mg", 0.4515, 0.194, 0.844], ["Mg", 0.5511, 0.6764, 0.647], ["O", 0.6381, 0.336, 0.6213], ["Sr", 0.4639, 0.1536, 0.6558], ["O", 0.1652, 0.304, 0.6213], ["O", 0.7178, 0.7078, 0.7769], ["Mg", 0.0706, 0.554, 0.8224], ["Mg", 0.0046, 0.022, 0.8927], ["O", 0.9643, 0.965, 0.6186], ["Mg", 0.1925, 0.1668, 0.8435], ["Mg", 0.8932, 0.6855, 0.9051], ["Mg", 0.5805, 0.8276, 0.705], ["Mg", 0.4105, 0.7334, 0.8231], ["Mg", 0.8216, 0.3265, 0.9387], ["Sr", 0.7804, 0.86, 0.8232], ["O", 0.511, 0.9976, 0.9625], ["Mg", 0.6091, 0.1824, 0.8834], ["Mg", 0.1277, 0.3655, 0.7245], ["Mg", 0.0265, 0.857, 0.9479], ["Mg", 0.7627, 0.0419, 0.8893], ["O", 0.2537, 0.8079, 0.687], ["N", 0.9899, 0.8454, 0.7181], ["Mg", 0.2655, 0.982, 0.8987], ["Mg", 0.6995, 0.5095, 0.8667], ["Mg", 0.8206, 0.6334, 0.7988], ["Mg", 0.3519, 0.3569, 0.6346], ["Mg", 0.9315, 0.1983, 0.8409], ["Mg", 0.2869, 0.9079, 0.8349], ["O", 0.2622, 0.0584, 0.8224], ["Mg", 0.183, 0.3737, 0.8096], ["O", 0.9876, 0.8374, 0.7899], ["O", 0.477, 0.4075, 0.7751], ["Mg", 0.1874, 0.9991, 0.7362], ["O", 0.1294, 0.0433, 0.6704], ["O", 0.5275, 0.7111, 0.7392], ["Mg", 0.9612, 0.9977, 0.6948], ["Mg", 0.7044, 0.0038, 0.6431], ["O", 0.8796, 0.0106, 0.8623], ["O", 0.8501, 0.1794, 0.624], ["O", 0.5539, 0.3222, 0.8755], ["Mg", 0.4884, 0.518, 0.6962], ["Mg", 0.5049, 0.5047, 0.8126], ["O", 0.6697, 0.3375, 0.959], ["O", 0.0069, 0.4196, 0.9201], ["N", 0.1172, 0.3567, 0.7681], ["Mg", 0.5374, 0.6658, 0.8918], ["O", 0.1441, 0.8059, 0.6246], ["N", 0.5199, 0.9946, 0.6288], ["O", 0.6709, 0.8612, 0.9634], ["O", 0.0583, 0.1527, 0.8148], ["N", 0.9297, 0.5342, 0.7915], ["Mg", 0.0914, 0.7193, 0.7194], ["Mg", 0.4402, 0.8263, 0.9405], ["O", 0.857, 0.2067, 0.9635], ["O", 0.0545, 0.1893, 0.7063], ["O", 0.5315, 0.5325, 0.9589], ["O", 0.9012, 0.0743, 0.9193], ["Mg", 0.4006, 0.2301, 0.7951], ["O", 0.6804, 0.1595, 0.9184], ["O", 0.5585, 0.199, 0.808], ["Mg", 0.3459, 0.4852, 0.9428], ["N", 0.2374, 0.7456, 0.8109], ["O", 0.9544, 0.4602, 0.6194], ["N", 0.3097, 0.6398, 0.957], ["O", 0.8256, 0.6482, 0.6194], ["O", 0.7738, 0.2844, 0.7527], ["Mg", 0.5814, 0.5726, 0.7517], ["O", 0.2356, 0.8493, 0.748], ["Mg", 0.7616, 0.3194, 0.7927], ["N", 0.8479, 0.6791, 0.9553], ["O", 0.8722, 0.5323, 0.883], ["Mg", 0.8884, 0.8434, 0.7549], ["Mg", 0.428, 0.8474, 0.8832], ["Mg", 0.2379, 0.1578, 0.9473], ["Mg", 0.9783, 0.6306, 0.6358], ["Mg", 0.1157, 0.0301, 0.796], ["N", 0.163, 0.9965, 0.9745], ["Sr", 0.3227, 0.7663, 0.6413], ["O", 0.551, 0.9725, 0.7244], ["O", 0.3189, 0.1744, 0.6206], ["Mg", 0.6569, 0.5011, 0.6399], ["O", 0.4424, 0.6742, 0.6787], ["N", 0.4324, 0.0153, 0.8652], ["O", 0.6933, 0.6006, 0.832], ["Mg", 0.249, 0.614, 0.6926], ["Mg", 0.0195, 0.255, 0.9379], ["Sr", 0.3035, 0.6272, 0.7639], ["O", 0.3718, 0.4717, 0.9007], ["N", 0.0874, 0.4091, 0.8483], ["Mg", 0.6685, 0.4954, 0.9416], ["O", 0.6652, 0.8288, 0.6223], ["Mg", 0.2567, 0.2234, 0.695], ["Mg", 0.3741, 0.944, 0.7137], ["Mg", 0.7246, 0.0318, 0.9431], ["O", 0.3523, 0.1092, 0.7106], ["N", 0.1934, 0.3017, 0.9586], ["O", 0.203, 0.1378, 0.8823], ["Mg", 0.2872, 0.3208, 0.7572], ["Mg", 0.6925, 0.7306, 0.9426], ["Mg", 0.1143, 0.861, 0.6736], ["O", 0.4261, 0.6918, 0.863], ["O", 0.3233, 0.404, 0.7202], ["Mg", 0.9589, 0.4725, 0.6862], ["Sr", 0.6139, 0.3079, 0.7205], ["O", 0.2843, 0.8059, 0.9124], ["Sr", 0.4704, 0.9954, 0.7736], ["O", 0.361, 0.553, 0.8074], ["Mg", 0.6508, 0.8483, 0.768], ["O", 0.8241, 0.1944, 0.8079], ["O", 0.3794, 0.1608, 0.924], ["Mg", 0.644, 0.0813, 0.827], ["Mg", 0.0381, 0.3553, 0.6373], ["Mg", 0.1025, 0.7489, 0.7833], ["O", 0.7717, 0.1939, 0.8643], ["Mg", 0.8151, 0.6681, 0.6968], ["O", 0.3734, 0.3245, 0.8313], ["Mg", 0.1282, 0.1052, 0.6337], ["Mg", 0.7739, 0.2982, 0.6382], ["N", 0.0902, 0.5338, 0.7224], ["N", 0.5789, 0.895, 0.804], ["Mg", 0.1668, 0.6137, 0.9282], ["N", 0.7601, 0.3042, 0.6797], ["O", 0.6523, 0.5383, 0.7182], ["O", 0.2485, 0.1315, 0.7669], ["O", 0.5861, 0.8596, 0.9085]]}, "structure_after_r2scan": {"lattice_angstrom": [[9.567, 5.524, 0.0], [-9.567, 5.524, 0.0], [0.0, 0.0, 48.107]], "sites_fractional": [["Ga", 0.9862, 0.4896, 0.5815], ["Ga", 0.1632, 0.8348, 0.586], ["Ga", 0.9889, 0.9902, 0.5816], ["Ga", 0.1625, 0.3253, 0.5829], ["Ga", 0.3291, 0.6643, 0.5742], ["Ga", 0.3298, 0.1641, 0.5835], ["Ga", 0.5029, 0.5047, 0.5823], ["Ga", 0.6638, 0.8321, 0.584], ["Ga", 0.5062, 0.0077, 0.5903], ["Ga", 0.6581, 0.3337, 0.5833], ["Ga", 0.8335, 0.6631, 0.582], ["Ga", 0.8335, 0.1663, 0.5853], ["N", 0.1592, 0.6628, 0.5706], ["N", 0.3345, 0.9978, 0.5721], ["N", 0.1601, 0.1597, 0.5695], ["N", 0.3296, 0.4956, 0.5697], ["N", 0.4972, 0.8336, 0.5708], ["N", 0.4927, 0.3336, 0.5693], ["N", 0.6679, 0.6693, 0.5694], ["N", 0.8258, 0.999, 0.5697], ["N", 0.6673, 0.169, 0.5713], ["N", 0.8254, 0.4956, 0.5681], ["N", 0.9997, 0.8295, 0.5691], ["N", 0.9997, 0.3294, 0.5697], ["Ga", 0.1629, 0.6669, 0.5289], ["Ga", 0.3344, 0.9996, 0.531], ["Ga", 0.1662, 0.1653, 0.5293], ["Ga", 0.3329, 0.4969, 0.5284], ["Ga", 0.503, 0.8374, 0.5294], ["Ga", 0.4993, 0.3328, 0.5293], ["Ga", 0.6675, 0.6677, 0.5292], ["Ga", 0.8325, 0.0008, 0.5295], ["Ga", 0.6668, 0.1668, 0.5307], ["Ga", 0.8311, 0.4991, 0.5286], ["Ga", 0.0004, 0.8329, 0.5292], ["Ga", 0.9992, 0.3316, 0.5294], ["N", 0.0, 0.5, 0.5159], ["N", 0.1667, 0.8333, 0.5159], ["N", 0.0, 0.0, 0.5159], ["N", 0.1667, 0.3333, 0.5159], ["N", 0.3333, 0.6667, 0.5159], ["N", 0.3333, 0.1667, 0.5159], ["N", 0.5, 0.5, 0.5159], ["N", 0.6667, 0.8333, 0.5159], ["N", 0.5, 0.0, 0.5159], ["N", 0.6667, 0.3333, 0.5159], ["N", 0.8333, 0.6667, 0.5159], ["N", 0.8333, 0.1667, 0.5159], ["Ga", 0.0, 0.5, 0.4753], ["Ga", 0.1667, 0.8333, 0.4753], ["Ga", 0.0, 0.0, 0.4753], ["Ga", 0.1667, 0.3333, 0.4753], ["Ga", 0.3333, 0.6667, 0.4753], ["Ga", 0.3333, 0.1667, 0.4753], ["Ga", 0.5, 0.5, 0.4753], ["Ga", 0.6667, 0.8333, 0.4753], ["Ga", 0.5, 0.0, 0.4753], ["Ga", 0.6667, 0.3333, 0.4753], ["Ga", 0.8333, 0.6667, 0.4753], ["Ga", 0.8333, 0.1667, 0.4753], ["N", 0.1667, 0.6667, 0.4619], ["N", 0.3333, 1.0, 0.4619], ["N", 0.1667, 0.1667, 0.4619], ["N", 0.3333, 0.5, 0.4619], ["N", 0.5, 0.8333, 0.4619], ["N", 0.5, 0.3333, 0.4619], ["N", 0.6667, 0.6667, 0.4619], ["N", 0.8333, 1.0, 0.4619], ["N", 0.6667, 0.1667, 0.4619], ["N", 0.8333, 0.5, 0.4619], ["N", 0.0, 0.8333, 0.4619], ["N", 1.0, 0.3333, 0.4619], ["Ga", 0.1667, 0.6667, 0.4213], ["Ga", 0.3333, 1.0, 0.4213], ["Ga", 0.1667, 0.1667, 0.4213], ["Ga", 0.3333, 0.5, 0.4213], ["Ga", 0.5, 0.8333, 0.4213], ["Ga", 0.5, 0.3333, 0.4213], ["Ga", 0.6667, 0.6667, 0.4213], ["Ga", 0.8333, 1.0, 0.4213], ["Ga", 0.6667, 0.1667, 0.4213], ["Ga", 0.8333, 0.5, 0.4213], ["Ga", 0.0, 0.8333, 0.4213], ["Ga", 1.0, 0.3333, 0.4213], ["N", 0.0, 0.5, 0.408], ["N", 0.1667, 0.8333, 0.408], ["N", 0.0, 0.0, 0.408], ["N", 0.1667, 0.3333, 0.408], ["N", 0.3333, 0.6667, 0.408], ["N", 0.3333, 0.1667, 0.408], ["N", 0.5, 0.5, 0.408], ["N", 0.6667, 0.8333, 0.408], ["N", 0.5, 0.0, 0.408], ["N", 0.6667, 0.3333, 0.408], ["N", 0.8333, 0.6667, 0.408], ["N", 0.8333, 0.1667, 0.408], ["Ga", 0.0, 0.5, 0.3673], ["Ga", 0.1667, 0.8333, 0.3673], ["Ga", 0.0, 0.0, 0.3673], ["Ga", 0.1667, 0.3333, 0.3673], ["Ga", 0.3333, 0.6667, 0.3673], ["Ga", 0.3333, 0.1667, 0.3673], ["Ga", 0.5, 0.5, 0.3673], ["Ga", 0.6667, 0.8333, 0.3673], ["Ga", 0.5, 0.0, 0.3673], ["Ga", 0.6667, 0.3333, 0.3673], ["Ga", 0.8333, 0.6667, 0.3673], ["Ga", 0.8333, 0.1667, 0.3673], ["N", 0.1667, 0.6667, 0.354], ["N", 0.3333, 1.0, 0.354], ["N", 0.1667, 0.1667, 0.354], ["N", 0.3333, 0.5, 0.354], ["N", 0.5, 0.8333, 0.354], ["N", 0.5, 0.3333, 0.354], ["N", 0.6667, 0.6667, 0.354], ["N", 0.8333, 1.0, 0.354], ["N", 0.6667, 0.1667, 0.354], ["N", 0.8333, 0.5, 0.354], ["N", 0.0, 0.8333, 0.354], ["N", 1.0, 0.3333, 0.354], ["H", 0.3333, 1.0, 0.3328], ["H", 0.1667, 0.1667, 0.3328], ["H", 0.3333, 0.5, 0.3328], ["H", 0.5, 0.8333, 0.3328], ["H", 0.6667, 0.6667, 0.3328], ["H", 0.6667, 0.1667, 0.3328], ["H", 0.8333, 0.5, 0.3328], ["H", 0.0, 0.8333, 0.3328], ["H", 1.0, 0.3333, 0.3328], ["Ga", 0.0057, 0.5059, 0.0064], ["Ga", 0.1698, 0.8538, 0.0012], ["Ga", 0.0179, 0.0038, 0.0017], ["Ga", 0.1759, 0.3333, 0.9968], ["Ga", 0.3318, 0.6653, 0.9953], ["Ga", 0.3187, 0.1532, 0.0022], ["Ga", 0.504, 0.5068, 0.9981], ["Ga", 0.6716, 0.8389, 0.0008], ["Ga", 0.5055, 0.9976, 0.0007], ["Ga", 0.6658, 0.3313, 0.9991], ["Ga", 0.8363, 0.6685, 0.9958], ["Ga", 0.843, 0.1753, 0.0011], ["N", 0.1702, 0.6789, 0.0118], ["N", 0.3436, 0.0027, 0.0152], ["N", 0.169, 0.1736, 0.0164], ["N", 0.3369, 0.5032, 0.0121], ["N", 0.4994, 0.8295, 0.0133], ["N", 0.4959, 0.3305, 0.0107], ["N", 0.6722, 0.6688, 0.0125], ["N", 0.8456, 0.0071, 0.0127], ["N", 0.6711, 0.1692, 0.0134], ["N", 0.8327, 0.4997, 0.0121], ["N", 0.9936, 0.8266, 0.015], ["N", 0.0119, 0.3417, 0.0135], ["Ga", 0.1702, 0.6706, 0.0537], ["Ga", 0.3352, 0.0005, 0.055], ["Ga", 0.1666, 0.1682, 0.0554], ["Ga", 0.3337, 0.5004, 0.0525], ["Ga", 0.4991, 0.8318, 0.0534], ["Ga", 0.4988, 0.3334, 0.0529], ["Ga", 0.6677, 0.6669, 0.0531], ["Ga", 0.8352, 0.0006, 0.0536], ["Ga", 0.6667, 0.1668, 0.0538], ["Ga", 0.8317, 0.5008, 0.0538], ["Ga", 0.998, 0.8315, 0.0546], ["Ga", 0.0025, 0.333, 0.0543], ["N", 0.0, 0.5, 0.0673], ["N", 0.1667, 0.8333, 0.0673], ["N", 0.0, 0.0, 0.0673], ["N", 0.1667, 0.3333, 0.0673], ["N", 0.3333, 0.6667, 0.0673], ["N", 0.3333, 0.1667, 0.0673], ["N", 0.5, 0.5, 0.0673], ["N", 0.6667, 0.8333, 0.0673], ["N", 0.5, 0.0, 0.0673], ["N", 0.6667, 0.3333, 0.0673], ["N", 0.8333, 0.6667, 0.0673], ["N", 0.8333, 0.1667, 0.0673], ["Ga", 0.0, 0.5, 0.108], ["Ga", 0.1667, 0.8333, 0.108], ["Ga", 0.0, 0.0, 0.108], ["Ga", 0.1667, 0.3333, 0.108], ["Ga", 0.3333, 0.6667, 0.108], ["Ga", 0.3333, 0.1667, 0.108], ["Ga", 0.5, 0.5, 0.108], ["Ga", 0.6667, 0.8333, 0.108], ["Ga", 0.5, 0.0, 0.108], ["Ga", 0.6667, 0.3333, 0.108], ["Ga", 0.8333, 0.6667, 0.108], ["Ga", 0.8333, 0.1667, 0.108], ["N", 0.1667, 0.6667, 0.1213], ["N", 0.3333, 1.0, 0.1213], ["N", 0.1667, 0.1667, 0.1213], ["N", 0.3333, 0.5, 0.1213], ["N", 0.5, 0.8333, 0.1213], ["N", 0.5, 0.3333, 0.1213], ["N", 0.6667, 0.6667, 0.1213], ["N", 0.8333, 1.0, 0.1213], ["N", 0.6667, 0.1667, 0.1213], ["N", 0.8333, 0.5, 0.1213], ["N", 0.0, 0.8333, 0.1213], ["N", 1.0, 0.3333, 0.1213], ["Ga", 0.1667, 0.6667, 0.162], ["Ga", 0.3333, 1.0, 0.162], ["Ga", 0.1667, 0.1667, 0.162], ["Ga", 0.3333, 0.5, 0.162], ["Ga", 0.5, 0.8333, 0.162], ["Ga", 0.5, 0.3333, 0.162], ["Ga", 0.6667, 0.6667, 0.162], ["Ga", 0.8333, 1.0, 0.162], ["Ga", 0.6667, 0.1667, 0.162], ["Ga", 0.8333, 0.5, 0.162], ["Ga", 0.0, 0.8333, 0.162], ["Ga", 1.0, 0.3333, 0.162], ["N", 0.0, 0.5, 0.1753], ["N", 0.1667, 0.8333, 0.1753], ["N", 0.0, 0.0, 0.1753], ["N", 0.1667, 0.3333, 0.1753], ["N", 0.3333, 0.6667, 0.1753], ["N", 0.3333, 0.1667, 0.1753], ["N", 0.5, 0.5, 0.1753], ["N", 0.6667, 0.8333, 0.1753], ["N", 0.5, 0.0, 0.1753], ["N", 0.6667, 0.3333, 0.1753], ["N", 0.8333, 0.6667, 0.1753], ["N", 0.8333, 0.1667, 0.1753], ["Ga", 0.0, 0.5, 0.2159], ["Ga", 0.1667, 0.8333, 0.2159], ["Ga", 0.0, 0.0, 0.2159], ["Ga", 0.1667, 0.3333, 0.2159], ["Ga", 0.3333, 0.6667, 0.2159], ["Ga", 0.3333, 0.1667, 0.2159], ["Ga", 0.5, 0.5, 0.2159], ["Ga", 0.6667, 0.8333, 0.2159], ["Ga", 0.5, 0.0, 0.2159], ["Ga", 0.6667, 0.3333, 0.2159], ["Ga", 0.8333, 0.6667, 0.2159], ["Ga", 0.8333, 0.1667, 0.2159], ["N", 0.1667, 0.6667, 0.2293], ["N", 0.3333, 1.0, 0.2293], ["N", 0.1667, 0.1667, 0.2293], ["N", 0.3333, 0.5, 0.2293], ["N", 0.5, 0.8333, 0.2293], ["N", 0.5, 0.3333, 0.2293], ["N", 0.6667, 0.6667, 0.2293], ["N", 0.8333, 1.0, 0.2293], ["N", 0.6667, 0.1667, 0.2293], ["N", 0.8333, 0.5, 0.2293], ["N", 0.0, 0.8333, 0.2293], ["N", 1.0, 0.3333, 0.2293], ["H", 0.3333, 1.0, 0.2505], ["H", 0.1667, 0.1667, 0.2505], ["H", 0.3333, 0.5, 0.2505], ["H", 0.5, 0.8333, 0.2505], ["H", 0.6667, 0.6667, 0.2505], ["H", 0.6667, 0.1667, 0.2505], ["H", 0.8333, 0.5, 0.2505], ["H", 0.0, 0.8333, 0.2505], ["H", 1.0, 0.3333, 0.2505], ["Mg", 0.938, 0.4062, 0.8793], ["Mg", 0.9296, 0.1726, 0.7807], ["O", 0.0419, 0.881, 0.9089], ["O", 0.8168, 0.9956, 0.76], ["Mg", 0.282, 0.4912, 0.8638], ["Mg", 0.8235, 0.8051, 0.6376], ["O", 0.6945, 0.6609, 0.6655], ["O", 0.7554, 0.9522, 0.6812], ["Sr", 0.7977, 0.1597, 0.7109], ["Mg", 0.9621, 0.4449, 0.7584], ["O", 0.687, 0.6357, 0.9055], ["Mg", 0.3803, 0.3141, 0.8913], ["O", 0.5044, 0.5251, 0.6207], ["O", 0.957, 0.6661, 0.6769], ["O", 0.1174, 0.5344, 0.6601], ["O", 0.4135, 0.3566, 0.6722], ["Mg", 0.5265, 0.156, 0.9422], ["Mg", 0.4528, 0.2148, 0.8444], ["Mg", 0.5493, 0.6767, 0.6479], ["O", 0.6312, 0.3373, 0.621], ["Sr", 0.4579, 0.1555, 0.6568], ["O", 0.1662, 0.3146, 0.6222], ["O", 0.7104, 0.7054, 0.7766], ["Mg", 0.0569, 0.5733, 0.8273], ["Mg", 0.9974, 0.023, 0.8935], ["O", 0.9642, 0.9669, 0.6189], ["Mg", 0.1842, 0.1882, 0.8459], ["Mg", 0.8916, 0.6885, 0.9052], ["Mg", 0.5763, 0.8339, 0.7061], ["Mg", 0.3988, 0.7386, 0.8236], ["Mg", 0.8171, 0.3285, 0.9396], ["Sr", 0.7674, 0.8591, 0.8263], ["O", 0.5101, 0.9999, 0.9626], ["Mg", 0.6045, 0.1889, 0.8843], ["Mg", 0.1206, 0.3725, 0.7255], ["Mg", 0.0284, 0.854, 0.9482], ["Mg", 0.7603, 0.0508, 0.8899], ["O", 0.2498, 0.8185, 0.6883], ["N", 0.981, 0.855, 0.7194], ["Mg", 0.2636, 0.9923, 0.8976], ["Mg", 0.6972, 0.5193, 0.8672], ["Mg", 0.811, 0.6389, 0.7996], ["Mg", 0.3528, 0.36, 0.6355], ["Mg", 0.9207, 0.2059, 0.8408], ["Mg", 0.2957, 0.9358, 0.8326], ["O", 0.2706, 0.0964, 0.823], ["Mg", 0.1571, 0.393, 0.8096], ["O", 0.9793, 0.8501, 0.7922], ["O", 0.4598, 0.4033, 0.7794], ["Mg", 0.1778, 0.0004, 0.7381], ["O", 0.1239, 0.0496, 0.6714], ["O", 0.5131, 0.7164, 0.741], ["Mg", 0.9546, 0.0059, 0.6953], ["Mg", 0.7069, 0.0037, 0.6428], ["O", 0.8787, 0.0206, 0.8628], ["O", 0.8528, 0.1805, 0.6244], ["O", 0.5579, 0.3326, 0.8767], ["Mg", 0.4728, 0.5192, 0.6978], ["Mg", 0.4832, 0.5018, 0.8165], ["O", 0.6654, 0.34, 0.9596], ["O", 0.0003, 0.425, 0.9208], ["N", 0.0987, 0.3624, 0.7682], ["Mg", 0.5301, 0.6714, 0.8926], ["O", 0.1492, 0.8064, 0.6239], ["N", 0.5309, 0.0113, 0.6287], ["O", 0.6779, 0.8664, 0.9637], ["O", 0.0534, 0.17, 0.8155], ["N", 0.9252, 0.5441, 0.7929], ["Mg", 0.0777, 0.7227, 0.7209], ["Mg", 0.4324, 0.8314, 0.9394], ["O", 0.8545, 0.2104, 0.9639], ["O", 0.0449, 0.2031, 0.7041], ["O", 0.5303, 0.5376, 0.9594], ["O", 0.8975, 0.0788, 0.9198], ["Mg", 0.3969, 0.2117, 0.7901], ["O", 0.6775, 0.164, 0.9189], ["O", 0.557, 0.2112, 0.8087], ["Mg", 0.3429, 0.4896, 0.9436], ["N", 0.2237, 0.755, 0.8147], ["O", 0.9417, 0.4546, 0.6183], ["N", 0.3044, 0.6445, 0.9571], ["O", 0.8347, 0.6505, 0.62], ["O", 0.7601, 0.2901, 0.7537], ["Mg", 0.5613, 0.5674, 0.7534], ["O", 0.2211, 0.8477, 0.7492], ["Mg", 0.7622, 0.3384, 0.7957], ["N", 0.8466, 0.6778, 0.9554], ["O", 0.8764, 0.5458, 0.8806], ["Mg", 0.8795, 0.8538, 0.7563], ["Mg", 0.4213, 0.8522, 0.8818], ["Mg", 0.2312, 0.1585, 0.9449], ["Mg", 0.9916, 0.63, 0.6376], ["Mg", 0.1081, 0.0437, 0.7984], ["N", 0.1632, 0.0002, 0.974], ["Sr", 0.3333, 0.7858, 0.6428], ["O", 0.5515, 0.9883, 0.7208], ["O", 0.3135, 0.1764, 0.6212], ["Mg", 0.6674, 0.506, 0.6407], ["O", 0.4349, 0.6754, 0.6794], ["N", 0.4363, 0.0282, 0.8639], ["O", 0.6813, 0.6023, 0.8326], ["Mg", 0.2365, 0.6241, 0.692], ["Mg", 0.0166, 0.2598, 0.9381], ["Sr", 0.2893, 0.6484, 0.7641], ["O", 0.3665, 0.4825, 0.9027], ["N", 0.0785, 0.418, 0.8488], ["Mg", 0.6604, 0.4944, 0.9411], ["O", 0.6649, 0.8281, 0.6226], ["Mg", 0.249, 0.2264, 0.697], ["Mg", 0.3649, 0.9476, 0.7169], ["Mg", 0.7202, 0.0337, 0.9434], ["O", 0.3431, 0.113, 0.7128], ["N", 0.1908, 0.3028, 0.9589], ["O", 0.1956, 0.1383, 0.8841], ["Mg", 0.2701, 0.3292, 0.7612], ["Mg", 0.6945, 0.7339, 0.9428], ["Mg", 0.1069, 0.8685, 0.6762], ["O", 0.423, 0.695, 0.8628], ["O", 0.3159, 0.4045, 0.7233], ["Mg", 0.9472, 0.4826, 0.6864], ["Sr", 0.6036, 0.3155, 0.719], ["O", 0.2805, 0.8123, 0.9117], ["Sr", 0.5853, 0.0581, 0.7702], ["O", 0.3473, 0.5575, 0.8063], ["Mg", 0.6347, 0.8301, 0.7718], ["O", 0.8054, 0.1933, 0.8076], ["O", 0.381, 0.1682, 0.9233], ["Mg", 0.6276, 0.0818, 0.8306], ["Mg", 0.0361, 0.366, 0.6376], ["Mg", 0.0964, 0.7615, 0.7857], ["O", 0.7665, 0.2008, 0.865], ["Mg", 0.8056, 0.6779, 0.6984], ["O", 0.3604, 0.3664, 0.847], ["Mg", 0.1231, 0.1125, 0.6348], ["Mg", 0.7614, 0.2893, 0.6372], ["N", 0.0778, 0.5371, 0.7217], ["N", 0.5767, 0.8975, 0.8067], ["Mg", 0.1658, 0.6166, 0.9268], ["N", 0.7522, 0.3166, 0.6785], ["O", 0.6394, 0.5442, 0.7193], ["O", 0.226, 0.1352, 0.7671], ["O", 0.5811, 0.8666, 0.9086]]}, "definitions": "The barrier for holes is the channel's valence edge less the insulator's, and that for electrons is the insulator's conduction edge less the channel's. By our own rule, the glass's valence edge passes over one filled level for every 20 anions, which in oxides usually puts it 0.2 to 0.7 eV under the highest, and with nitrogen can put it further. Its conduction edge passes over up to as many empty levels that are spread over fewer than ten atoms.", "run_times": ["r²SCAN and HSE06 on the channel's crystal (4 atoms): 11 s on 16 vCPUs (Intel Xeon).", "melt, quench and vibrations of the glass with PET-MAD, 6 runs (132 atoms): 2,327 to 2,638 s each on 4 vCPUs (AMD EPYC).", "r²SCAN relaxation of the glass in the DFT code, 6 runs (132 atoms): 202 to 962 s each on 16 vCPUs (AMD EPYC, Intel Xeon).", "levels of the glass in the DFT code, once with HSE06 and twice with dielectric-dependent PBE0, 6 runs (132 atoms): 312 to 598 s each on 16 vCPUs (AMD EPYC, Intel Xeon).", "melt and quench of the insulator on the channel with PET-MAD, 10 runs (310 atoms): 748 to 3,201 s each on 16 vCPUs (AMD EPYC, Intel Xeon).", "r²SCAN relaxation of the stack in the DFT code, 10 runs (400 atoms): 369 to 1,045 s each on 16 vCPUs (AMD EPYC)."]}